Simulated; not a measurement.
{"formula": "NbP", "space_group": "I4_1md", "property": "vacancy", "of": {"defect": "Nb vacancy", "charge": 0}, "method": {"name": "r²SCAN supercell, relaxed in a fixed cell", "program": "dft", "known_error": "In 25 pure metals the vacancy's energy was 0.3 eV from the measured one on average and up to 1.1 eV off; no alloy or metallic compound was checked, and of magnetic compounds only two oxides, whose O vacancies were 0.3 and 0.9 eV too high."}, "notes": ["It is in a supercell of 48 atoms that repeats every 9.4 Å.", "In the compound the chemical potential of Nb is at most its element's, and wherever it is lower, the vacancy costs less by as much."], "caution": "The crystal's structure or ground state is in some doubt; see the notes after the results.", "structure": {"cell": {"a": 3.34, "c": 11.448}, "sites": [["Nb", "4a", 0, 0, 0], ["P", "4a", 0, 0, 0.4171]], "relaxed_in": "r²SCAN", "starting_structure": "a calculated one from the Materials Project"}, "values": {"formation_energy_with_its_atom_put_in_its_element_eV": 4.86, "the_same_with_no_atom_moved_eV": 5.02, "element_as": "bcc Nb (space group Im-3m)", "change_of_net_moment_muB": 0.0}, "ground_state": {"method": "r²SCAN", "program": "dft", "energy_above_hull_meV_per_atom": 0, "magnetic_order": "none"}, "notes_on_the_results": {"notes": ["Relaxing moves the nearest atoms: 6 P by 0.01 Å inwards on average.", "A learned potential (PET-OMat) gave DFT its first guess, and found no other low minimum by pushing the atoms around this vacancy.", "The remaining notes are on the crystal's structure and ground state.", "The ground state's bands, in r²SCAN, touch or overlap only slightly, and that functional can close a real gap."]}, "run_times": {"this_property": ["The learned potential PET-OMat, relaxations of a supercell with a vacancy (47 atoms, 1 defect position): 27 s on 16 vCPUs (Intel Xeon).", "r²SCAN relaxation in a fixed cell, 2 runs (3×3×3 k-mesh): 2.5 min (48 atoms, 3 steps) and 5.8 min (47 atoms, 5 steps) on 16 vCPUs (Intel Xeon).", "r²SCAN single point, 5 runs: from 18 s (4 atoms, 2,304 k-points) to 3.9 min (47 atoms, 192 k-points) on 16 vCPUs, summing to 11 min.", "r²SCAN single point (4 atoms, 324 k-points): 7 s on 4 vCPUs (Intel Xeon).", "Together these used 5.3 vCPU-hours.", "Its runs, timed or not, include those on the perfect crystal, but not any shared ones behind its element's energy."]}}